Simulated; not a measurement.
{"formula": "Mg3SeO6", "space_group": "R-3", "property": "refractive index and optical absorption", "method": {"name": "r²SCAN by independent particles, moved to HSE06's gap, without excitons, local fields, phonons or spin–orbit coupling", "program": "dft", "known_error": "In our tests on 54 crystals with direct gaps over 1.2 eV, it missed the refractive index measured below the gap by 3% on average, while Abbe numbers were about a quarter too high, and absorption near the edge was often only half the measured."}, "notes": ["The remaining notes are on the crystal's structure and ground state.", "The gap in r²SCAN is typically 20 to 30% too narrow, by our tests."], "values": {"refractive_index_at_long_wavelengths": 1.77, "electronic_permittivity": 3.12, "refractive_index_at_589_nm": 1.79, "refractive_index_at_589_nm_by_polarisation": {"across c": 1.79, "along c": 1.78}, "birefringence_at_long_wavelengths": 0.008, "birefringence_at_589_nm": 0.009, "abbe_number": 48, "onset_of_direct_absorption_at_1_per_μm_eV": 5.1, "onset_above_band_gap_eV": 0.49, "onset_of_direct_absorption_at_10_per_μm_eV": 5.64, "direct_absorption_at_589_nm_per_μm": 0, "efficiency_of_an_ideal_solar_cell_0.5_μm_thick_by_direct_absorption_percent": 0.0}, "structure": {"cell": {"a": 8.381, "c": 10.038}, "sites": [["Mg", "18f", 0.0419, 0.2658, 0.2085], ["Se", "3a", 0, 0, 0], ["Se", "3b", 0, 0, 0.5], ["O", "18f", 0.0279, 0.1825, 0.8913], ["O", "18f", 0.0297, 0.1934, 0.4023]], "relaxed_in": "r²SCAN", "starting_structure": "a calculated one from the Alexandria database"}, "ground_state": {"method": "r²SCAN", "program": "dft", "energy_above_hull_meV_per_atom": 14, "magnetic_order": "none"}, "notes_on_the_results": {"notes": ["Every transition is moved up by 1.25 eV, which makes the least direct gap 4.89 eV, as in HSE06. The band gap in HSE06 is 4.61 eV, and without phonons nothing is absorbed between the two.", "The transition across r²SCAN's least direct gap, at Γ, is forbidden or nearly so: its Kane energy 2|p|²/m is under 0.01 eV. The first transition at that point whose mean Kane energy is 1 eV or more lies 0.22 eV higher.", "Some polarisation reaches 1 per μm at 5.09 eV, and at 5.23 eV all of them do, a spread of 0.13 eV. By axis, it is first reached at 5.09 eV across c and 5.23 eV along c.", "Up to 12 eV, the mean ε₂, smoothed, has a peak of 2.1 at 6.2 eV.", "The onsets share the error of HSE06's gap. In our tests on crystals other than halides to which it gave 4 to 6 eV, HSE06 missed 14 measured band gaps by 0.4 eV on average, nearly always too narrow, and 28 edges of absorption by as much, either way."]}, "run_times": {"this_property": ["HSE06 single point (20 atoms, 32 k-points): 13 s on 16 vCPUs (AMD EPYC).", "r²SCAN single point with independent-particle optics, 2 runs (20 atoms, 81 k-points): 17 s (1 k-point for the optics, 31 empty bands) and 3.5 min (50 empty bands) on 4 vCPUs (AMD EPYC).", "Together these used 19 vCPU-minutes."]}}